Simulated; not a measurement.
{"material": "ZrRh₃ on GaN(000-1)", "family": "contacts to nitride semiconductors", "design": {"semiconductor": "GaN", "face": "(000-1)", "contact": "ZrRh3"}, "name": "ZrRh₃ on GaN(000-1)", "semiconductor": "GaN", "semiconductor_face": "(000-1)", "contact": "ZrRh3", "contact_structure": "relaxed from COD 1539035", "contact_space_group": "Pm-3m", "spin": "none, so any magnetic order is left out", "terminating_element": null, "segregated_element": null, "method": "Periodic cells of alternating semiconductor and contact, each with two interfaces and its own orientation of the contact, which takes the strain. The learned potential PET-MAD chose each cell's endings and arrangement. Our DFT code then relaxed all but the semiconductor's middle in r²SCAN (PAW, 480 eV). A barrier joins r²SCAN's Fermi level to the bulk's HSE06 band edges through the electrostatic potential in that middle, with spin–orbit coupling in the valence edge. It is the named face's, and the interface energy is the mean of that face's and the opposite one's. The interface energy is against the bulk semiconductor and the strained contact, whose strain energy is the learned potential's, at the chemical potentials given, which are in the middle of any range that is left free, and against the pure element for any added atoms. That with no reservoir has each cell at the potentials that favour it least, of those that the two crystals allow. A relaxation has settled once its forces are under 0.12 eV/Å and the next step promises under 0.03 eV, or once they are under 0.35 eV/Å and two steps have gained under 0.03 eV.", "check_against_measurements": {"summary": "This method failed its comparison with measurements on such contacts. Against published electron barriers of 13 contacts on GaN and AlN, it was 1.16 eV off (root mean square), though studies of n-type and p-type layers differ by more than that among themselves. Within one study, the difference between two contacts was 1.00 eV off, which is worse than the 0.42 eV of predicting none. AlGaN₂, BN, most compounds and interface energies are unchecked. That comparison came before the search was made to favour stoichiometric faces, and a rerun of most of its cases was still worse than predicting none. The calculated gaps of GaN and AlN are 3.15 and 5.61 eV, against a measured 3.43 (Liu et al., MRS Proceedings) and 6.02 (Physical Review B 82, 075208, 2010). So these values are this method's, and aren't known to be a real contact's.", "properties": {}}, "notes": ["on this polar face the barrier is rough, as the potential's slope in the semiconductor's middle is followed in a straight line to the face", "every interface is clean and at 0 K; the search lets the outer 3 to 4 Å of each crystal mix, which for a reactive metal can take up most or all of the contact, as that may be only 11 Å thick", "the search is short and can miss the lowest arrangement, and the barriers have no image lowering or band bending", "the k-mesh is shifted to leave out the zone's centre, so states at a band's very edge aren't sampled; a negative barrier means that the Fermi level lies in the band, and its size is rough", "VASP supplied the band edges' small steps from the k-mesh to the true extrema, and the spin–orbit shift", "in choosing the cells, any more or less N than a stoichiometric face has was priced at whichever end of the semiconductor's range of chemical potentials favours it least", "the search could add or remove outer atoms, so the element that meets the contact needn't be the one that usually ends this face"], "electron_barrier_eV": 1.59, "hole_barrier_eV": 1.56, "hse06_band_gap_eV": 3.15, "interface_energy_J_per_m2": 1.27, "interface_energy_with_no_reservoir_J_per_m2": 1.84, "values_are": "means over the cells", "cells_without_a_result": 0, "barrier_standard_error_eV": 0.54, "barrier_standard_error_is": "from these cells' scatter", "chemical_potentials_against_the_elements_eV": {"Ga": -0.65, "N": -0.65, "Zr": -1.49, "Rh": -0.5}, "cells": [{"contact_face": "(111)", "contact_strains_percent": [-0.6, -0.6], "area_angstrom2": 26.4, "formula": "Ga26N24Rh18Zr6", "electron_barrier_eV": 2.13, "hole_barrier_eV": 1.02, "interface_energy_J_per_m2": 1.24, "rough_electron_barrier_at_the_opposite_face_eV": 1.41, "k_mesh": [6, 6, 1], "largest_force_eV_per_angstrom": 0.035, "relaxation_settled": true, "thickest_mixed_layer_angstrom": 0.0, "contact_atoms": 24, "contact_atoms_over_3.6_angstrom_from_the_semiconductors": 16, "structure_from_the_learned_potential": {"lattice_angstrom": [[4.783, 2.761, 0.0], [-4.783, 2.761, 0.0], [-0.0, 1.846, 36.273]], "species": ["Zr", "Rh", "Rh", "Rh", "Rh", "Rh", "Rh", "Zr", "N", "Ga", "Ga", "Ga", "N", "N", "Ga", "Ga", "Ga", "N", "N", "N", "Ga", "Ga", "Ga", "N", "N", "N", "Ga", "Ga", "Ga", "N", "N", "N", "Ga", "Ga", "Ga", "N", "N", "N", "Ga", "Ga", "Ga", "N", "N", "N", "Ga", "Ga", "Ga", "N", "N", "N", "Ga", "Ga", "Ga", "N", "N", "N", "Ga", "Ga", "Zr", "Rh", "Rh", "Rh", "Rh", "Rh", "Rh", "Zr", "Zr", "Rh", "Rh", "Rh", "Zr", "Rh", "Rh", "Rh"], "cartesian_positions_angstrom": [[-1.594, 0.926, -15.371], [-1.592, 3.679, -15.394], [0.804, 2.31, -15.395], [-3.993, 2.306, -15.396], [-2.379, 2.307, -13.125], [2.381, 2.314, -13.122], [-0.004, 0.911, -13.122], [-0.001, 3.685, -13.162], [0.0, 3.678, -10.182], [-1.64, 2.714, -10.729], [-0.012, 0.059, -10.727], [1.656, 2.738, -10.725], [1.595, 0.916, -10.023], [3.189, 3.678, -9.982], [1.594, 0.917, -8.08], [-1.594, 0.917, -8.058], [0.0, 3.678, -8.14], [0.004, -0.019, -7.462], [-1.583, 2.768, -7.462], [1.579, 2.762, -7.463], [-1.589, 2.765, -5.506], [0.002, -0.008, -5.506], [1.588, 2.762, -5.506], [-3.189, 3.68, -4.875], [3.188, 3.68, -4.879], [0.0, 3.68, -4.865], [-3.188, 3.682, -2.917], [3.188, 3.682, -2.917], [0.0, 3.682, -2.917], [-1.594, 2.761, -2.277], [0.0, 0.0, -2.277], [1.594, 2.761, -2.277], [-1.594, 2.761, -0.32], [0.0, 0.0, -0.32], [1.594, 2.761, -0.32], [-3.188, 3.682, 0.32], [3.188, 3.682, 0.32], [0.0, 3.682, 0.32], [-3.188, 3.682, 2.277], [3.188, 3.682, 2.277], [0.0, 3.682, 2.277], [-1.594, 2.761, 2.917], [0.0, 0.0, 2.917], [1.594, 2.761, 2.917], [-1.593, 2.764, 4.873], [0.001, 0.003, 4.874], [1.595, 2.764, 4.866], [-3.188, 3.685, 5.505], [3.188, 3.684, 5.504], [0.001, 3.683, 5.504], [0.056, 3.649, 7.462], [3.13, 3.656, 7.462], [1.598, 0.989, 7.463], [-4.783, 2.764, 8.039], [-1.594, 2.764, 8.049], [1.594, 2.764, 8.161], [-0.001, 0.005, 9.919], [-1.593, 2.766, 9.941], [1.595, 2.767, 11.651], [-0.784, 1.366, 11.79], [-0.785, 4.166, 11.79], [-3.211, 2.765, 11.79], [0.809, 1.407, 14.036], [3.167, 2.768, 14.038], [0.811, 4.128, 14.039], [-1.594, 2.771, 14.087], [-0.0, 0.009, 16.322], [-2.392, 1.386, 16.333], [-2.391, 4.151, 16.334], [0.003, 2.769, 16.333], [1.593, 2.771, 18.592], [-0.791, 4.146, 18.605], [-0.802, 1.385, 18.605], [-3.187, 2.776, 18.606]]}, "structure_relaxed_in_r2scan": {"lattice_angstrom": [[4.783, 2.761, 0.0], [-4.783, 2.761, 0.0], [0.014, 1.846, 36.26]], "species": ["Zr", "Rh", "Rh", "Rh", "Rh", "Rh", "Rh", "Zr", "N", "Ga", "Ga", "Ga", "N", "N", "Ga", "Ga", "Ga", "N", "N", "N", "Ga", "Ga", "Ga", "N", "N", "N", "Ga", "Ga", "Ga", "N", "N", "N", "Ga", "Ga", "Ga", "N", "N", "N", "Ga", "Ga", "Ga", "N", "N", "N", "Ga", "Ga", "Ga", "N", "N", "N", "Ga", "Ga", "Ga", "N", "N", "N", "Ga", "Ga", "Zr", "Rh", "Rh", "Rh", "Rh", "Rh", "Rh", "Zr", "Zr", "Rh", "Rh", "Rh", "Zr", "Rh", "Rh", "Rh"], "cartesian_positions_angstrom": [[-1.594, 0.92, -15.356], [-1.593, 3.68, -15.391], [0.796, 2.309, -15.396], [-3.99, 2.299, -15.391], [-2.372, 2.305, -13.127], [2.381, 2.31, -13.126], [0.012, 0.905, -13.126], [0.002, 3.682, -13.164], [0.0, 3.681, -10.175], [-1.641, 2.712, -10.737], [-0.02, 0.065, -10.736], [1.662, 2.746, -10.736], [1.594, 0.92, -10.03], [3.188, 3.682, -9.972], [1.595, 0.92, -8.087], [-1.594, 0.92, -8.058], [0.0, 3.681, -8.148], [0.006, -0.017, -7.463], [-1.582, 2.774, -7.463], [1.577, 2.764, -7.463], [-1.588, 2.767, -5.506], [0.003, -0.008, -5.506], [1.586, 2.762, -5.506], [-3.188, 3.681, -4.876], [3.188, 3.681, -4.881], [0.0, 3.682, -4.865], [-3.188, 3.682, -2.917], [3.188, 3.682, -2.917], [0.0, 3.682, -2.917], [-1.594, 2.761, -2.277], [0.0, 0.0, -2.277], [1.594, 2.761, -2.277], [-1.594, 2.761, -0.32], [0.0, 0.0, -0.32], [1.594, 2.761, -0.32], [-3.188, 3.682, 0.32], [3.188, 3.682, 0.32], [0.0, 3.682, 0.32], [-3.188, 3.682, 2.277], [3.188, 3.682, 2.277], [0.0, 3.682, 2.277], [-1.594, 2.761, 2.917], [0.0, 0.0, 2.917], [1.594, 2.761, 2.917], [-1.595, 2.763, 4.875], [-0.001, 0.002, 4.879], [1.594, 2.763, 4.87], [-3.188, 3.684, 5.506], [3.187, 3.685, 5.505], [-0.001, 3.682, 5.505], [0.054, 3.647, 7.466], [3.126, 3.656, 7.465], [1.598, 0.99, 7.466], [-4.785, 2.764, 8.044], [-1.595, 2.764, 8.072], [1.593, 2.764, 8.158], [-0.007, 0.009, 9.912], [-1.598, 2.763, 9.953], [1.589, 2.77, 11.637], [-0.791, 1.368, 11.796], [-0.787, 4.165, 11.795], [-3.215, 2.772, 11.793], [0.811, 1.412, 14.035], [3.163, 2.768, 14.036], [0.81, 4.133, 14.037], [-1.594, 2.767, 14.081], [0.006, 0.01, 16.319], [-2.388, 1.386, 16.326], [-2.386, 4.15, 16.324], [0.002, 2.767, 16.329], [1.601, 2.768, 18.591], [-0.792, 4.142, 18.602], [-0.794, 1.39, 18.605], [-3.17, 2.771, 18.603]]}}, {"contact_face": "(100)", "contact_strains_percent": [-0.6, -4.4], "area_angstrom2": 44.0, "formula": "Ga40N41Rh29Zr12", "electron_barrier_eV": 1.05, "hole_barrier_eV": 2.11, "interface_energy_J_per_m2": 1.3, "rough_electron_barrier_at_the_opposite_face_eV": 1.63, "k_mesh": [6, 4, 1], "largest_force_eV_per_angstrom": 0.064, "relaxation_settled": true, "thickest_mixed_layer_angstrom": 0.0, "contact_atoms": 41, "contact_atoms_over_3.6_angstrom_from_the_semiconductors": 29, "structure_from_the_learned_potential": {"lattice_angstrom": [[4.783, 2.761, 0.0], [-6.377, 5.523, 0.0], [2.473, -1.544, 35.518]], "species": ["Rh", "Rh", "Rh", "Rh", "Rh", "Rh", "Rh", "Rh", "Rh", "Zr", "Zr", "Zr", "N", "Ga", "N", "Ga", "Ga", "N", "N", "Ga", "Ga", "N", "N", "Ga", "Ga", "Ga", "Ga", "Ga", "N", "N", "N", "N", "N", "Ga", "Ga", "Ga", "Ga", "Ga", "N", "N", "N", "N", "N", "Ga", "Ga", "Ga", "Ga", "Ga", "N", "N", "N", "N", "N", "Ga", "Ga", "Ga", "Ga", "Ga", "N", "N", "N", "N", "N", "Ga", "Ga", "Ga", "Ga", "Ga", "N", "N", "N", "N", "N", "Ga", "Ga", "Ga", "Ga", "Ga", "N", "N", "N", "N", "N", "Ga", "Ga", "Ga", "Ga", "Ga", "N", "N", "N", "N", "N", "Rh", "Rh", "Zr", "Zr", "Zr", "Rh", "Rh", "Rh", "Rh", "Rh", "Rh", "Zr", "Zr", "Zr", "Rh", "Rh", "Rh", "Rh", "Rh", "Rh", "Rh", "Rh", "Rh", "Zr", "Zr", "Zr", "Rh", "Rh", "Rh"], "cartesian_positions_angstrom": [[3.054, 3.814, -12.801], [-3.059, 3.362, -12.738], [-2.009, 7.019, -12.741], [-4.398, 5.631, -12.734], [-0.694, 4.741, -12.735], [0.643, 2.421, -12.764], [-0.156, 6.549, -10.622], [2.454, 1.935, -10.791], [-1.13, 2.942, -10.725], [-2.572, 5.196, -10.754], [0.114, 0.521, -10.757], [1.21, 4.319, -10.813], [3.034, 3.793, -9.809], [-1.476, 6.492, -8.226], [-3.123, 5.531, -7.575], [1.692, 0.989, -8.235], [-3.254, 3.641, -8.179], [0.056, 0.038, -7.516], [-0.006, 5.465, -7.444], [3.147, 3.692, -7.928], [-0.117, 3.619, -8.156], [-1.67, 2.776, -7.39], [1.532, 2.76, -7.427], [-3.169, 5.526, -5.56], [-1.614, 2.776, -5.46], [0.001, 5.51, -5.5], [0.028, 0.0, -5.526], [1.57, 2.75, -5.486], [-4.764, 6.431, -4.882], [-3.205, 3.7, -4.87], [-1.593, 6.445, -4.889], [3.192, 3.671, -4.886], [-0.009, 3.679, -4.851], [-4.783, 6.443, -2.917], [-3.188, 3.682, -2.917], [-1.594, 6.443, -2.917], [3.188, 3.682, -2.917], [0.0, 3.682, -2.917], [-3.188, 5.522, -2.277], [-1.594, 2.761, -2.277], [0.0, 5.522, -2.277], [0.0, 0.0, -2.277], [1.594, 2.761, -2.277], [-3.188, 5.522, -0.32], [-1.594, 2.761, -0.32], [0.0, 5.522, -0.32], [0.0, 0.0, -0.32], [1.594, 2.761, -0.32], [-4.783, 6.443, 0.32], [-3.188, 3.682, 0.32], [-1.594, 6.443, 0.32], [3.188, 3.682, 0.32], [0.0, 3.682, 0.32], [-4.783, 6.443, 2.277], [-3.188, 3.682, 2.277], [-1.594, 6.443, 2.277], [3.188, 3.682, 2.277], [0.0, 3.682, 2.277], [-3.188, 5.522, 2.917], [-1.594, 2.761, 2.917], [0.0, 5.522, 2.917], [0.0, 0.0, 2.917], [1.594, 2.761, 2.917], [-3.187, 5.523, 4.864], [-1.591, 2.766, 4.867], [0.002, 5.522, 4.866], [-0.001, 0.005, 4.864], [1.593, 2.767, 4.866], [-4.782, 6.446, 5.501], [-3.188, 3.682, 5.511], [-1.593, 6.446, 5.501], [3.187, 3.686, 5.511], [-0.001, 3.683, 5.524], [1.598, 0.933, 7.442], [-1.585, 6.445, 7.442], [-3.189, 3.679, 7.46], [3.183, 3.688, 7.46], [-0.006, 3.682, 7.481], [-3.186, 5.53, 8.08], [0.005, 0.004, 8.079], [-0.002, 5.53, 8.108], [1.596, 2.761, 8.108], [-1.606, 2.758, 8.124], [-3.161, 5.554, 10.008], [-6.34, 5.538, 10.007], [-0.001, 5.536, 10.062], [1.6, 2.76, 10.062], [-1.62, 2.752, 10.081], [-0.006, 3.683, 10.651], [-1.598, 6.47, 10.693], [-4.765, 6.433, 10.694], [3.205, 3.668, 10.723], [-3.196, 3.71, 10.723], [-1.432, 6.028, 12.76], [1.315, 1.274, 12.762], [-3.694, 4.397, 12.733], [3.55, 2.892, 12.731], [-0.062, 3.647, 12.808], [-1.925, 4.091, 14.689], [-0.608, 1.81, 14.69], [0.478, 5.479, 14.691], [1.795, 3.197, 14.693], [-3.255, 6.403, 14.73], [-5.649, 5.025, 14.73], [-3.791, 4.574, 16.734], [-0.067, 3.645, 16.749], [3.658, 2.718, 16.735], [-1.392, 5.942, 16.718], [-2.457, 2.264, 16.691], [1.261, 1.346, 16.718], [-1.926, 4.101, 18.731], [1.797, 3.185, 18.731], [-5.646, 5.024, 18.737], [-3.252, 6.406, 18.734], [0.468, 5.481, 18.736], [-0.599, 1.804, 18.737], [-3.787, 4.562, 20.735], [-0.068, 3.646, 20.743], [3.655, 2.728, 20.747], [-1.399, 5.94, 20.755], [-2.457, 2.262, 20.756], [1.271, 1.353, 20.747]]}, "structure_relaxed_in_r2scan": {"lattice_angstrom": [[4.783, 2.761, 0.0], [-6.377, 5.523, 0.0], [2.521, -1.531, 35.526]], "species": ["Rh", "Rh", "Rh", "Rh", "Rh", "Rh", "Rh", "Rh", "Rh", "Zr", "Zr", "Zr", "N", "Ga", "N", "Ga", "Ga", "N", "N", "Ga", "Ga", "N", "N", "Ga", "Ga", "Ga", "Ga", "Ga", "N", "N", "N", "N", "N", "Ga", "Ga", "Ga", "Ga", "Ga", "N", "N", "N", "N", "N", "Ga", "Ga", "Ga", "Ga", "Ga", "N", "N", "N", "N", "N", "Ga", "Ga", "Ga", "Ga", "Ga", "N", "N", "N", "N", "N", "Ga", "Ga", "Ga", "Ga", "Ga", "N", "N", "N", "N", "N", "Ga", "Ga", "Ga", "Ga", "Ga", "N", "N", "N", "N", "N", "Ga", "Ga", "Ga", "Ga", "Ga", "N", "N", "N", "N", "N", "Rh", "Rh", "Zr", "Zr", "Zr", "Rh", "Rh", "Rh", "Rh", "Rh", "Rh", "Zr", "Zr", "Zr", "Rh", "Rh", "Rh", "Rh", "Rh", "Rh", "Rh", "Rh", "Rh", "Zr", "Zr", "Zr", "Rh", "Rh", "Rh"], "cartesian_positions_angstrom": [[2.996, 3.806, -12.77], [-3.128, 3.341, -12.73], [-2.045, 7.025, -12.728], [-4.445, 5.626, -12.719], [-0.747, 4.724, -12.719], [0.592, 2.414, -12.731], [-0.221, 6.539, -10.619], [2.428, 1.938, -10.787], [-1.215, 2.927, -10.719], [-2.625, 5.189, -10.763], [0.078, 0.539, -10.732], [1.148, 4.293, -10.788], [2.987, 3.784, -9.793], [-1.472, 6.488, -8.24], [-3.121, 5.538, -7.574], [1.691, 0.998, -8.242], [-3.228, 3.647, -8.187], [0.059, 0.033, -7.517], [0.011, 5.48, -7.447], [3.147, 3.696, -7.91], [-0.097, 3.625, -8.149], [-1.651, 2.782, -7.384], [1.542, 2.755, -7.41], [-3.163, 5.528, -5.567], [-1.606, 2.778, -5.462], [0.009, 5.515, -5.508], [0.035, -0.002, -5.534], [1.576, 2.748, -5.481], [-4.758, 6.428, -4.876], [-3.198, 3.703, -4.865], [-1.588, 6.445, -4.886], [3.201, 3.672, -4.879], [-0.001, 3.683, -4.845], [-4.783, 6.443, -2.917], [-3.188, 3.682, -2.917], [-1.594, 6.443, -2.917], [3.188, 3.682, -2.917], [0.0, 3.682, -2.917], [-3.188, 5.522, -2.277], [-1.594, 2.761, -2.277], [0.0, 5.522, -2.277], [0.0, 0.0, -2.277], [1.594, 2.761, -2.277], [-3.188, 5.522, -0.32], [-1.594, 2.761, -0.32], [0.0, 5.522, -0.32], [0.0, 0.0, -0.32], [1.594, 2.761, -0.32], [-4.783, 6.443, 0.32], [-3.188, 3.682, 0.32], [-1.594, 6.443, 0.32], [3.188, 3.682, 0.32], [0.0, 3.682, 0.32], [-4.783, 6.443, 2.277], [-3.188, 3.682, 2.277], [-1.594, 6.443, 2.277], [3.188, 3.682, 2.277], [0.0, 3.682, 2.277], [-3.188, 5.522, 2.917], [-1.594, 2.761, 2.917], [0.0, 5.522, 2.917], [0.0, 0.0, 2.917], [1.594, 2.761, 2.917], [-3.19, 5.521, 4.865], [-1.595, 2.763, 4.866], [-0.001, 5.519, 4.867], [-0.004, 0.002, 4.865], [1.589, 2.766, 4.867], [-4.785, 6.446, 5.5], [-3.19, 3.679, 5.509], [-1.594, 6.443, 5.5], [3.184, 3.685, 5.509], [-0.006, 3.68, 5.522], [1.59, 0.931, 7.443], [-1.591, 6.442, 7.443], [-3.191, 3.672, 7.458], [3.176, 3.69, 7.458], [-0.012, 3.679, 7.48], [-3.193, 5.522, 8.066], [-0.006, 0.004, 8.069], [-0.003, 5.525, 8.105], [1.591, 2.764, 8.104], [-1.608, 2.758, 8.137], [-3.178, 5.546, 9.997], [-6.354, 5.527, 10.002], [-0.011, 5.53, 10.066], [1.592, 2.756, 10.066], [-1.626, 2.748, 10.106], [-0.009, 3.682, 10.689], [-1.612, 6.457, 10.655], [-4.779, 6.43, 10.656], [3.198, 3.656, 10.747], [-3.212, 3.71, 10.746], [-1.451, 6.08, 12.717], [1.334, 1.226, 12.718], [-3.672, 4.398, 12.762], [3.535, 2.896, 12.761], [-0.052, 3.657, 12.839], [-1.92, 4.096, 14.7], [-0.616, 1.813, 14.68], [0.482, 5.486, 14.69], [1.789, 3.202, 14.708], [-3.254, 6.408, 14.777], [-5.648, 5.031, 14.779], [-3.791, 4.574, 16.755], [-0.069, 3.647, 16.771], [3.659, 2.726, 16.755], [-1.4, 5.948, 16.75], [-2.458, 2.269, 16.712], [1.265, 1.349, 16.749], [-1.932, 4.102, 18.756], [1.795, 3.194, 18.754], [-5.646, 5.03, 18.76], [-3.253, 6.412, 18.756], [0.46, 5.487, 18.76], [-0.596, 1.809, 18.761], [-3.791, 4.566, 20.772], [-0.069, 3.648, 20.779], [3.656, 2.732, 20.778], [-1.406, 5.946, 20.783], [-2.463, 2.266, 20.762], [1.272, 1.355, 20.778]]}}], "notes_on_the_results": {"notes": ["the search could add or remove atoms at the chemical potentials given, as if from a reservoir, and the interface energy includes what that gained; had the two crystals been their only source, with pure elements left over, the same cells would give 1.84 J/m², or less if those elements reacted in turn"]}, "run_times": ["structure search with the learned potential PET-MAD, 2 runs (74 to 122 atoms): 350 to 549 s each on 16 vCPUs (AMD EPYC).", "r²SCAN relaxation in our DFT code, 2 runs (74 to 122 atoms): 72 to 230 s each on 16 vCPUs (AMD EPYC).", "r²SCAN single point in our DFT code (74 atoms): 262 s on 16 vCPUs (Intel Xeon).", "r²SCAN single point in our DFT code (122 atoms): 180 s on 16 vCPUs (Intel Xeon)."]}